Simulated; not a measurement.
{"formula": "Fe3GaN", "space_group": "R-3m", "property": "magnetic ground state among collinear orders", "method": {"name": "r²SCAN", "program": "dft", "known_error": "On metals of V to Ni other than oxides and halides in our tests, it told rightly whether a magnet has a net moment or is an antiferromagnet in 82 of 96, made strong magnets' net moments 14% too large on average, and gave moments to 13 of 22 that have no magnetic order. Its competing phases and elements may have used any of our builds. Put on one zero, their energies agreed within 0.13 meV per atom in nine of ten, but about one magnetic run in fifty ended in another state."}, "notes": ["The moments are spins alone, and a site's is that within a sphere whose radius is about 0.4 of its atom's shortest bond.", "Plain r²SCAN's moments in the antiferromagnetic metals that we tested were about right where the measured ones are large, but 1 to 2 μB too high where those are about 2 μB or less. Plain r²SCAN also gives moments, small or large, to many metals that have no magnetic order.", "r²SCAN puts the magnetic metals Cr, Fe and Co too low in energy beside many of their compounds, so this crystal's energy above the hull may be too high."], "caution": "Some of these results are doubtful; see the notes after them.", "structure": {"cell": {"a": 5.311, "c": 6.841}, "sites": [["Fe", "9d", 0.5, 0, 0.5], ["Ga", "3b", 0, 0, 0.5], ["N", "3a", 0, 0, 0]], "relaxed_in": "r²SCAN", "starting_structure": "a calculated one from the Materials Project"}, "values": {"magnetic_order": "antiferromagnetic", "kind_of_order_is_decided_in_this_method": true, "net_moment_μB_per_formula_unit": 0.0, "site_moments_μB": {"Fe": [2.22, -2.22], "Ga": [0.03, -0.03]}, "list_of_orders": [{"order": "parallel spins", "energy_meV_per_magnetic_atom": 0}, {"order": "the ground state's order (spins opposed in half of the Fe–Fe pairs at 2.68 Å and all of the bridged Fe–Fe pairs at 3.79 Å)", "energy_meV_per_magnetic_atom": 10.1}, {"order": "spins opposed in 2/3 of the Fe–Fe pairs at 2.68 Å and none of the bridged Fe–Fe pairs at 3.79 Å", "energy_meV_per_magnetic_atom": 18.9}]}, "ground_state": {"method": "r²SCAN", "program": "dft", "energy_above_hull_meV_per_atom": 175}, "notes_on_the_results": {"notes": ["By their coarse meshes of k-points, the list's energies can be several meV off.", "The crystal's relaxation began in space group Pm-3m with 5 atoms in the primitive cell, and didn't keep that symmetry.", "Spins are parallel out to 2.66 Å, and opposed in all of the Fe–Fe pairs at 2.75 Å and in all at 3.82 Å. The spins form alternating (001) layers, 2.3 Å apart. In the usual cubic axes of the undistorted crystal, they are (111) layers. The pairs that N bridges at over 140° are Fe–N–Fe at 3.82 Å (180°), all opposed.", "This is the lowest state found from 13 collinear starts. The list's distances and energies, per Fe, are from rougher runs with fewer k-points, on the structure relaxed from parallel spins. With the two compared states relaxed and with the full k-points, this state lies 14.0 meV per Fe below parallel spins. The list leaves out further states, from +49 up.", "This order ends lower than in the list, after a relaxation that strains the crystal by up to 4.2%.", "The ground state's bands, in r²SCAN, touch or overlap only slightly, and that functional can close a real gap."]}}